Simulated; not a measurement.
{"formula": "Ca2CoRu3Ge4", "space_group": "P-4m2", "property": "phonon-limited electrical resistivity", "method": {"name": "An attempt at harmonic phonons and their coupling to the electrons by linear response in r²SCAN, without spin–orbit coupling, and then at the Boltzmann equation, whose result our own script scales to the converged plasma energy", "program": "dft", "known_error": "In our tests it gave 0.35 to 1.6 times the measured resistivities of 37 compounds, and typically 0.85 times."}, "notes": ["The remaining notes are on the crystal's structure and ground state.", "r²SCAN puts the magnetic metals Cr, Fe and Co too low in energy beside many of their compounds, so one that has been made can seem unstable, most of all where that element is among its competing phases."], "caution": "Some of these results are doubtful; see the notes after them.", "values": {"resistivity_300K_microohm_cm": null}, "structure": {"cell": {"a": 4.161, "c": 10.157}, "sites": [["Ca", "2g", 0, 0.5, 0.2486], ["Co", "1a", 0, 0, 0], ["Ru", "1b", 0.5, 0.5, 0], ["Ru", "1c", 0.5, 0.5, 0.5], ["Ru", "1d", 0, 0, 0.5], ["Ge", "2g", 0, 0.5, 0.6214], ["Ge", "2g", 0, 0.5, 0.8839]], "relaxed_in": "r²SCAN", "starting_structure": "a calculated one, made by putting other elements into a structure from the Materials Project or the Crystallography Open Database and relaxing it with the learned potential PET-OMat"}, "ground_state": {"method": "r²SCAN", "program": "dft", "energy_above_hull_meV_per_atom": 15, "magnetic_order": "antiferromagnetic"}, "notes_on_the_results": {"notes": ["No value is given. The ground state has moments, which a run in PBEsol didn't keep, and this calculation is of the crystal without them.", "The run's numbers follow all the same. They may be far off.", "The DFT code relaxed the crystal again in r²SCAN, where its volume is 0.1% smaller. Linear response gave its harmonic phonons and their coupling to the electrons, on a mesh that stands for a supercell 12 Å wide. The electrons' smearing of 0.4 eV, with which the phonons were calculated, can hide a weak charge-density wave. For the sums over the Fermi surface, the phonons and their coupling were interpolated onto a much denser mesh.", "By the Boltzmann equation, phonons give a perfect crystal 39.0 μΩ cm at 300 K, as the inverse of its mean conductivity. It is 37.6 in the plane of a and b, and 42.3 along c.", "Carriers, in r²SCAN: a plasma energy of 3.27 eV, 0.71 states per eV per atom at the Fermi level, and a root mean square speed of 0.32 × 10⁶ m/s. The plasma energy is a root mean square over directions. It is 3.37 in the plane of a and b, and 3.06 along c. The density of states is averaged over much less than 0.1 eV, and a mean over that range differs from it.", "Scattering: λ = 0.41, and λ_tr = 0.42 with each collision counted by how much it turns the current. Half of λ_tr comes from phonons under 15.8 meV. The lifetime, by Drude's formula, is 11.7 fs.", "In μΩ cm, the resistivity is 1207 λ_tr over the square of the plasma energy in eV, times 0.95 for how fully 300 K excites the phonons, and times 0.87 for the rest: the current favours the states that scatter least, and the bands change within kT of the Fermi level. With only the temperature and the phonons' excitation changed, as in Ziman's formula, it rises by 0.365% per K at 300 K, and falls to 6.00 μΩ cm at 77 K, where that formula errs high. Half of the resistivity at 77 K comes from phonons under 14.0 meV.", "The mean free path, weighted by the current, is 4.73 nm. A square wire 8 nm wide along a, the best of three directions at right angles, would have 52.7 μΩ cm, if its walls scatter every electron diffusely. Wires in other directions may differ: in our two tests on cubic metals, they gave up to 7% more in NiAl, and about twice as much in ReO₃.", "By Drude's formula, the resistivity is scaled from the plasma energy on the Fermi surface's mesh to the converged one. The mean free path isn't scaled, and its change with the mesh isn't given. With an eighth of the points on the mesh for the Fermi surface, the resistivity comes out within 1%, and the wire's differs by under 1%. The density of states on the mesh for the Fermi surface is 4% above the converged one, so λ is probably about as much too high. The figure that is given for the states at the Fermi level is the converged one, and not the mesh's. The phonons' own mesh wasn't refined. At q = (0, 0, 0.5), q = (0.5, 0, 0.5) and q = (0.5, 0.5, 0.5) in the reciprocal axes of the cell that is given, where a distortion would double the primitive cell, the phonons are merely interpolated, so an instability there could be missed.", "The Fermi level lies on a narrow peak, where the density of states is 33% above its mean over about 0.2 eV either way. The smeared phonons don't feel that peak, and scattering would wash it out, so λ may be too high. Spin fluctuations are left out, and if they are strong here they would add to the resistivity.", "The remaining notes are on the crystal's structure and ground state.", "Only some starts reach its moments, and DFT often gives such a metal moments that the real one lacks, so this one's may not be real."]}, "run_times": {"this_property": ["r²SCAN single point, 2 runs (10 atoms): 19 s (64 k-points) and 64 s (486 k-points) on 4 vCPUs (Intel Xeon).", "r²SCAN relaxation (10 atoms, 256 k-points, 4 steps): 15 s on 16 vCPUs (Intel Xeon).", "r²SCAN DFPT electron–phonon coupling with its ground state, Boltzmann resistivity and Eliashberg equations (10 atoms, 216 k-points, 8-point q-mesh, 4,096-point fine k- and q-mesh): 33 min on 60 vCPUs (Intel Xeon).", "Together these used 33 vCPU-hours."]}}